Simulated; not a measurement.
{"formula": "TlMnIBr2", "space_group": "P2_1/m", "property": "band gap", "method": {"name": "HSE06, without phonons or spin–orbit coupling, but for the values that name the coupling", "program": "dft", "known_error": "In our tests on 44 magnetic insulators of 3d metals, HSE06 missed the measured gap, mostly an edge of absorption, by 0.7 eV on average, and was usually too wide."}, "notes": ["Whether the gap is direct is judged in the zone of the magnetic cell, which is twice as large as the crystal's primitive cell and folds its bands.", "Excitations within a partly filled d shell can absorb light far below this gap.", "That is with the moments along c, and is only an estimate, since a magnet's band edges may be other states in the two methods.", "The remaining notes are on the crystal's structure and ground state.", "r²SCAN+U+rVV10 can choose the wrong magnetic order, or give one to a crystal that really has none."], "caution": "The crystal's structure or ground state is in some doubt; see the notes after the results.", "structure": {"cell": {"a": 8.03, "b": 5.661, "c": 7.437, "beta": 82.37}, "sites": [["Tl", "2e", 0.1045, 0.25, 0.3045], ["Mn", "2e", 0.461, 0.25, 0.8171], ["I", "2e", 0.126, 0.25, 0.8109], ["Br", "2e", 0.5263, 0.25, 0.1461], ["Br", "2e", 0.7072, 0.25, 0.5786]], "relaxed_in": "r²SCAN+U+rVV10 (U = 1.7 eV on Mn)", "starting_structure": "a calculated one from the Alexandria database"}, "values": {"band_gap_eV": 3.66, "gap_type": "indirect", "least_direct_gap_eV": 3.69, "band_gap_with_spin_orbit_eV": 3.23, "sizes_of_the_largest_moments_within_atomic_spheres_μB": {"Mn": 4.42}}, "ground_state": {"method": "r²SCAN+U+rVV10", "program": "dft", "energy_above_hull_meV_per_atom": 70, "band_gap_eV": 3.19, "band_gap_with_spin_orbit_eV": 2.76, "magnetic_order": "antiferromagnetic"}, "notes_on_the_results": {"notes": ["The gap with spin–orbit coupling is HSE06's, less the 0.43 eV that the coupling takes from the gap in r²SCAN+U+rVV10 on this structure.", "The remaining notes are on the crystal's structure and ground state.", "The crystal's relaxation moved far from the starting structure.", "In rougher runs, whose k-points may differ, another magnetic order lies only 0.2 meV per Mn above the one that is given, and has a gap in r²SCAN+U+rVV10 that is about 0.4 eV wider."]}, "run_times": {"this_property": ["HSE06 single point with band energies (20 atoms, 8 k-points, bands at 5 k-points, spin-polarised): 54 s on 32 vCPUs (Intel Xeon).", "PBEsol+U single point (20 atoms, 8 k-points, spin-polarised): 22 s on 4 vCPUs (Intel Xeon).", "HSE06 single point (20 atoms, 8 k-points, spin-polarised): 30 s on 32 vCPUs (Intel Xeon).", "Together these used 46 vCPU-minutes."]}}